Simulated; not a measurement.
{"formula": "HfCoCuIn", "space_group": "F-43m", "property": "magnetocrystalline anisotropy and orbital moments", "method": {"name": "r²SCAN with spin–orbit coupling, in the projected form, by second variation, summed by tetrahedra", "program": "dft", "known_error": "On 20 ferromagnetic metals in our tests, given their measured structures and orders, it had the measured easy direction for 16 and the anisotropy constant within a factor of two for 10, but another order can reverse its sign. r²SCAN has no unique form for spins that can tilt. On 60 random magnets with small cells, in the DFT code but with smearing, older PAW data and coarser k-meshes, the spin–orbit part in its multicollinear form, which we trust less, differed from the projected form's by a median of 21%, and had the other sign for 6. In the projected form, second variation came within 10% of self-consistent runs for 56 of the 58 of those that had both."}, "notes": ["In the calculated order, spins are opposed in half of the Co–Co pairs at 4.47 Å and in all at 6.32 Å. The real crystal's pattern can be another.", "With so heavy an element, second variation can be a third off a self-consistent result.", "The anisotropy is for 0 K, and includes the dipolar energy. We haven't tested the orbital moments against measurements.", "The remaining notes are on the crystal's structure and ground state.", "r²SCAN puts the magnetic metals Cr, Fe and Co too low in energy beside many of their compounds, so one that has been made can seem unstable, most of all where that element is among its competing phases.", "r²SCAN can give a metal moments that are too large, or that the real one lacks, and can choose the wrong order."], "caution": "The crystal's structure or ground state is in some doubt; see the notes after the results.", "values": {"anisotropy_constant_MJ_per_m3": -0.45, "anisotropy_energy_meV_per_magnetic_atom": -0.18, "easy_plane_at_right_angles_to": "[1 −1 1]", "direction_is_clear_of_the_k_point_error": true, "orbital_moments_μB": {"spins along [1 −1 1]": {"Hf": 0.001, "Co": 0.077}, "spins along [110]": {"Hf": 0.002, "Co": 0.084}}}, "structure": {"cell": {"a": 6.318}, "sites": [["Hf", "4a", 0, 0, 0], ["Co", "4c", 0.25, 0.25, 0.25], ["Cu", "4d", 0.75, 0.75, 0.75], ["In", "4b", 0.5, 0.5, 0.5]], "relaxed_in": "r²SCAN", "starting_structure": "a calculated one from the Open Quantum Materials Database"}, "ground_state": {"method": "r²SCAN", "program": "dft", "energy_above_hull_meV_per_atom": 39, "magnetic_order": "antiferromagnetic"}, "notes_on_the_results": {"notes": ["Spin–orbit coupling is added to the collinear state by second variation. In r²SCAN the spin moments within atomic spheres are Hf ±0.04, Co ±1.55 μB.", "The spins lie in the plane at right angles to [1 −1 1]. Along [1 −1 1] they cost 0.177 meV per magnetic atom more, so K = −0.45 MJ/m³, to within about 0.01 from the k-points and how they are summed. The order has less symmetry than the crystal, and this is for the domain whose spins are reversed by the shortest step along [101] and kept by that along [011].", "In meV per magnetic atom, the energy along [110] less that along [1 −1 1] is made of −0.159 from spin–orbit coupling in second variation with smearing, −0.010 from removing the smearing and −0.008 from the dipolar fields between the atoms (without a sample's shape). Half the change in each element's spin–orbit energy is Hf −0.117, Co −0.098, Cu +0.034, In +0.034. That splits what two elements cause together equally between them, and would add up to the first part if second order were exact.", "Orbital moments are means over a site's atoms, projected on orthogonalised (Löwdin) atomic orbitals, in second variation, and positive where parallel to the atom's spin.", "The dipolar part is summed over the spin density of the run without spin–orbit coupling. It leaves out each atom's field on itself, taking an atom to be all the points that lie nearest to it. With touching spheres as the atoms, it would be −0.009 meV per magnetic atom, in place of −0.008.", "In its projected form, r²SCAN sees the spin density only along the direction that is being tested, so a tilt of the spins away from that direction has no exchange field.", "The finest k-mesh has 3,136 points. The directions' energies are summed on it by tetrahedra, which have no smearing but converge more slowly with the k-mesh. The density, the spin and orbital moments and the elements' shares have a Gaussian smearing of 0.1 eV. The PAW data and the cutoff, of 561 eV, are the defaults of the DFT code.", "The remaining notes are on the crystal's structure and ground state.", "In its magnetic order, a distortion strains the crystal by up to 0.3% and shifts atoms by up to 0.01 Å, which is averaged out in the structure that is given."]}, "run_times": {"this_property": ["r²SCAN single point (8 atoms, 392 k-points, spin-polarised): 41 s on 4 vCPUs (Intel Xeon).", "NumPy and SciPy, dipolar sum over the spin density: 4 s on 4 vCPUs (Intel Xeon).", "r²SCAN single point with force-theorem magnetic anisotropy, continued from the converged state, 2 runs (8 atoms, 392 k-points, spin-polarised): 2.0 min and 8.0 min (3,136-point k-mesh for the non-self-consistent bands) on 4 vCPUs (Intel Xeon).", "Together these used 43 vCPU-minutes."]}}